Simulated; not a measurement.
{"formula": "CaFe2Al2B", "space_group": "P4/mmm", "property": "Bader charges", "method": {"name": "r²SCAN, with Bader's analysis of the density", "program": "our DFT code", "known_error": "In our tests on over 100 crystals, our DFT code's and VASP's mean charges of an element differed by 0.01 e in the median, and by about 0.3 e at most, in perchlorates, where our DFT code's match a calculation with all the electrons."}, "notes": ["A Bader charge is not an oxidation state: in a salt it's usually smaller, and in an alloy it also counts how the atoms share the space.", "Our own script averages the atoms' charges, and gives any maximum of the density on a bond between two like atoms of a non-metal or metalloid to those atoms.", "Electrons between the atoms, as in an electride, count as an atom's unless the density has a maximum there.", "The remaining notes are on the crystal's structure and ground state.", "r²SCAN puts the magnetic metals Cr, Fe and Co too low in energy beside many of their compounds, so one that has been made can seem unstable, most of all where that element is among its competing phases.", "r²SCAN can give a metal moments that are too large, or that the real one lacks, and can choose the wrong order."], "caution": "The crystal's structure or ground state is in some doubt; see the notes after the results.", "structure": {"cell": {"a": 4.011, "c": 5.635}, "sites": [["Ca", "1a", 0, 0, 0], ["Fe", "2e", 0, 0.5, 0.5], ["Al", "2h", 0.5, 0.5, 0.2431], ["B", "1b", 0, 0, 0.5]], "relaxed_in": "r²SCAN", "starting_structure": "a calculated one from the Alexandria database"}, "values": {"mean_charges_e": {"Ca": 1.34, "Fe": -0.96, "Al": 0.68, "B": -0.77}, "mean_basin_volumes_Å3": {"Ca": 13.4, "Fe": 17.7, "Al": 15.1, "B": 11.6}}, "ground_state": {"method": "r²SCAN", "program": "our DFT code", "energy_above_hull_meV_per_atom": 126, "magnetic_order": "antiferromagnetic"}, "notes_on_the_results": {"notes": ["The remaining notes are on the crystal's structure and ground state.", "In its magnetic order, a distortion strains the crystal by up to 1.3%, which is averaged out in the structure that is given."]}, "run_times": {"this_property": ["Our DFT code, r²SCAN single point with Bader charges (12 atoms, 490 k-points, spin-polarised): 56 s on 16 vCPUs (Intel Xeon)."]}}